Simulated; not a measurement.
{"formula": "V4OF11", "space_group": "P1", "property": "band gap", "method": {"name": "HSE06, without phonons or spin–orbit coupling", "program": "dft", "known_error": "In our tests on seven magnetic oxides of Ti or V, HSE06's gap was 0.9 to 2.2 eV wider than the measured one."}, "notes": ["Whether the gap is direct is left open, since the calculated cell is nearly 2 copies of a smaller one, whose bands it folds together.", "Excitations within a partly filled d shell can absorb light far below this gap.", "The remaining notes are on the crystal's structure and ground state.", "r²SCAN+U can choose the wrong magnetic order, or give one to a crystal that really has none."], "values": {"band_gap_eV": 2.76, "gap_type": null, "least_direct_gap_eV": null, "sizes_of_the_largest_moments_within_atomic_spheres_μB": {"V": 1.54, "O": 0.16}}, "structure": {"cell": {"a": 5.057, "b": 5.359, "c": 7.389, "alpha": 93.28, "beta": 90.02, "gamma": 90.48}, "sites": [["V", "1a", 0, 0, 0], ["V", "1a", -0.0017, 0.0002, 0.5007], ["V", "1a", 0.4717, 0.4816, 0.506], ["V", "1a", 0.5008, 0.5011, 0.0008], ["O", "1a", 0.222, 0.2933, 0.545], ["F", "1a", 0.108, 0.9891, 0.2499], ["F", "1a", 0.1914, 0.6834, 0.9418], ["F", "1a", 0.296, 0.7971, 0.5584], ["F", "1a", 0.3099, 0.1828, 0.9425], ["F", "1a", 0.389, 0.5013, 0.2496], ["F", "1a", 0.6133, 0.5055, 0.7508], ["F", "1a", 0.689, 0.8199, 0.057], ["F", "1a", 0.7057, 0.2017, 0.4402], ["F", "1a", 0.7839, 0.6939, 0.4513], ["F", "1a", 0.81, 0.3177, 0.0568], ["F", "1a", 0.887, 0.0044, 0.7498]], "relaxed_in": "r²SCAN+U (U = 1 eV on V)", "starting_structure": "a calculated one from the Materials Project"}, "ground_state": {"method": "r²SCAN+U", "program": "dft", "energy_above_hull_meV_per_atom": 1, "band_gap_eV": 1.09, "magnetic_order": "ferromagnetic"}, "run_times": {"this_property": ["HSE06 single point (16 atoms, 32 k-points, spin-polarised): 70 s on 16 vCPUs (AMD EPYC)."]}}